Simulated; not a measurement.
{"formula": "Rb2TcIBr5", "space_group": "I4mm", "property": "magnetic ordering temperature, exchange couplings and magnons", "method": {"name": "r²SCAN+rVV10 fit to collinear orders' energies, with a classical Monte Carlo", "program": "The DFT code and UppASD 6.0.2", "known_error": "On insulators in our tests, it came within a quarter of the measured ordering temperature for 8 of 17, and was mostly too high."}, "notes": ["The couplings are from the energies of collinear orders, with the relaxed crystal held. 10 runs were made, in cells of up to 36 atoms. The k-meshes have 9 to 27 points.", "The magnons are from linear spin-wave theory without anisotropy.", "The Curie–Weiss temperature is much rougher than an ordering temperature, and can have the wrong sign where couplings compete.", "A coupling's neighbours are the number of such pairs that an atom of its first site has, on average.", "With the same couplings, quantum spins S would have mean-field and Curie–Weiss temperatures (S + 1)/S times as large as these classical ones.", "The values leave out spin–orbit coupling.", "The remaining notes are on the crystal's structure and ground state.", "Without a U, the gap in r²SCAN+rVV10 of a compound with moments on an open d shell can be several times too narrow.", "With spin–orbit coupling a gap in r²SCAN+rVV10 is usually too narrow, so it needn't be nearer the real one than the gap without.", "r²SCAN+rVV10 can choose the wrong magnetic order, or give one to a crystal that really has none."], "caution": "Some of these results are doubtful; see the notes after them.", "structure": {"cell": {"a": 7.469, "c": 10.618}, "sites": [["Rb", "4b", 0, 0.5, 0], ["Tc", "2a", 0, 0, 0.2485], ["I", "2a", 0, 0, 0.5042], ["Br", "2a", 0, 0, 0.0092], ["Br", "8c", 0.2385, 0.2385, 0.2506]], "relaxed_in": "r²SCAN+rVV10", "starting_structure": "a calculated one from the Alexandria database"}, "values": {"neel_temperature_K": 22, "mean_field_temperature_K": 34, "curie_weiss_temperature_K": -73, "model_keeps_the_order": true, "magnon_bandwidth_meV": 9.3, "fastest_magnon_speed_km_per_s": 7.5, "slowest_magnon_speed_km_per_s": 2.8, "mean_spins_with_what_they_induce_μB": {"Tc": 3.0}, "chief_couplings": [{"pair": "Tc–Tc", "distance_Å": 7.47, "neighbours": 4, "spins": "parallel", "J_meV": -1.25}, {"pair": "Tc–Tc", "distance_Å": 7.49, "neighbours": 8, "spins": "opposed", "J_meV": -1.74}]}, "ground_state": {"method": "r²SCAN+rVV10", "program": "dft", "energy_above_hull_meV_per_atom": 8, "magnetic_order": "antiferromagnetic"}, "notes_on_the_results": {"notes": ["They are fitted to E = −Σ J e·e over pairs of unit vectors, so a positive J favours parallel spins. There are 2 couplings, out to 7.5 Å, which take in those of longer bonds. The fit misses the energies by 0.07 meV per spin, where those energies span 14 meV per spin.", "All of one atom's couplings add up to: Tc +8.91 meV. In such a sum each counts as positive where it favours this order. In the model, parallel spins lie 14 meV per spin above this order, with the structure held.", "In the model this order is stable against every small turn, so no spiral, canting or other order lies lower.", "Couplings that oppose this order cancel 36% of those that favour it. The Monte Carlo's figure is sensitive to errors in that share."]}, "run_times": {"this_property": ["r²SCAN+rVV10 single point, 2 runs (18 atoms, 3×3×3 k-mesh, spin-polarised): 33 to 35 s each on 4 vCPUs (Intel Xeon).", "r²SCAN+rVV10 single point, 8 runs (spin-polarised): from 5 s (18 atoms, 3×3×3 k-mesh) to 53 s (36 atoms, 12 k-points) on 16 vCPUs, summing to 3.3 min.", "UppASD, classical Heisenberg Monte Carlo temperature scan with the model's ground state and spin waves (2 spins and 12 couplings per cell, supercells of some thousands of spins): 19 s on 16 vCPUs (AMD EPYC).", "Together these used 62 vCPU-minutes."]}}